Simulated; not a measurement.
{"formula": "Cs2Se3", "space_group": "Cmc2_1", "property": "piezoelectric response", "method": {"name": "r²SCAN+rVV10, from the Berry phases and stresses of strained cells, the Born charges and the vibrations at Γ, at 0 K, with the response to a field in r²SCAN", "program": "dft", "known_error": "In our tests of r²SCAN on three crystals like wurtzite, d₃₃ was 2 to 20% from the measured one, and a soft crystal's coefficients, or those whose electrons' and atoms' parts largely cancel, can be much further off."}, "notes": ["The coefficients are the independent ones of one domain, in Voigt's notation, with x along a and y in the plane of a and b. e is for a held strain, and d for a free crystal. Both change sign in the inverted crystal."], "caution": "The crystal's structure or ground state is in some doubt; see the notes after the results.", "structure": {"cell": {"a": 7.907, "b": 11.497, "c": 8.147}, "sites": [["Cs", "4a", 0, 0.076, 0], ["Cs", "4a", 0, 0.4052, 0.2213], ["Se", "4a", 0, 0.2877, 0.6777], ["Se", "8b", 0.2375, 0.3328, 0.8463]], "relaxed_in": "r²SCAN+rVV10", "starting_structure": "a measured one from the Crystallography Open Database"}, "values": {"largest_longitudinal_e_C_per_m2": 0.13, "largest_longitudinal_d_pC_per_N": 6.7, "largest_shear_d_pC_per_N": 18.1, "size_of_hydrostatic_d_pC_per_N": 6.8, "largest_longitudinal_g_mV_m_per_N": 85.8, "largest_thickness_coupling_k2_percent": 0.9, "largest_shear_thickness_coupling_k2_percent": 0.9, "largest_clamped_film_e31f_C_per_m2": 0.17, "largest_harvesting_figure_GPa": 0.49, "e_C_per_m2": {"e15": 0.05, "e24": -0.03, "e31": 0.2, "e32": 0.02, "e33": 0.06}, "d_pC_per_N": {"d15": 4.9, "d24": -4.8, "d31": 12.0, "d32": -6.1, "d33": 1.0}, "elastic_constants_GPa": {"C11": 22.8, "C12": 13.7, "C13": 8.3, "C22": 25.7, "C23": 10.0, "C33": 20.9, "C44": 6.5, "C55": 9.9, "C66": 10.5}}, "ground_state": {"method": "r²SCAN+rVV10", "program": "dft", "energy_above_hull_meV_per_atom": 0, "magnetic_order": "none"}, "notes_on_the_results": {"notes": ["The longitudinal e is largest in size along (x, y, z) = (0.76, 0.00, 0.65), at +0.13 C/m². Of that, −0.13 comes from the electrons with the atoms held, and +0.26 from the atoms' shifts, to which the vibration at 240 cm⁻¹ (100% Se, by kinetic energy) gives +0.22.", "A plate's most nearly longitudinal thickness vibration has a coupling k² of up to 0.9%, with the plate's normal along (x, y, z) = (0.70, 0.00, 0.71). Along it, the static permittivity with the cell held is 8.3, and the stiffness against stretching is 25 GPa. A shear thickness vibration's k² is up to 0.9%, with the normal along (x, y, z) = (0.55, 0.49, 0.67). Its motion is along (x, y, z) = (0.74, −0.64, −0.20), with an e of 0.06 C/m² in size and a stiffness at zero field of 6.5 GPa. The static permittivity along that normal is 7.5.", "In a film that its substrate holds in the plane, the transverse coefficient e₃₁,f, which is the charge on its faces for a stretch in the plane, is up to 0.17 C/m² in size, with the film's normal along c. With that normal, e₃₁,f is +0.17 C/m² for a stretch along (x, y, z) = (1.00, 0.00, 0.00), against −0.01 for one across that. Of the +0.17, −0.07 comes from the electrons with the atoms held, and +0.24 from the atoms' shifts, to which the vibration at 74 cm⁻¹ (51% Se and 49% Cs, by kinetic energy) gives +0.17. The harvesting figure e₃₁,f²/ε is up to 0.49 GPa, with the normal along (x, y, z) = (0.00, 0.22, 0.97), where the film's relative permittivity is 6.9.", "In size, the largest longitudinal d is 6.7 pC/N, along (x, y, z) = (0.80, 0.00, 0.59). The largest voltage coefficient g of a plate with electrodes on its faces, which is d over the free crystal's permittivity, both along its normal, is 85.8 mV m/N, along (x, y, z) = (0.77, 0.00, 0.64). The largest shear coefficient of any cut is 18.1 pC/N in size, with the field along c, and the shear in the plane normal to the field. The hydrostatic coefficient, which is the polarisation that an equal pressure on all sides gives, is 6.8 pC/N in size. For a field along the polar axis, in whichever sense gives the larger result, the least of the three principal strain coefficients is −6.1 pC/N.", "The remaining notes are on the crystal's structure and ground state.", "At its size, the gap in r²SCAN+rVV10 is typically 20 to 40% too narrow, by our tests, and can be under half the real one."]}, "run_times": {"this_property": ["r²SCAN+rVV10 finite-difference Γ-point phonons with their ground state (10 atoms, 60 k-points): 7 s on one H100 GPU.", "r²SCAN DFPT permittivity and Born charges with their ground state (10 atoms, 60 k-points, further k-points of its own for the field's response): 72 s on 4 vCPUs (AMD EPYC 9R45).", "r²SCAN+rVV10 single point with Berry-phase polarisation, 5 runs (10 atoms, 100 k-points): 65 s to 3.5 min each on 4 vCPUs, summing to 9.0 min.", "r²SCAN+rVV10 single point with Berry-phase polarisation, 2 runs (10 atoms, 100 k-points): 44 to 48 s each on 16 vCPUs (Intel Xeon).", "Together these used 65 vCPU-minutes and 7 s of an H100."]}}